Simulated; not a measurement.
{"formula": "Ba2CuUO6", "space_group": "I4/m", "property": "electric field gradients and quadrupole couplings", "method": {"name": "r²SCAN+U (U = 3 eV on Cu)", "program": "dft", "known_error": "In our tests on 74 crystals, none a known magnet or with a U, 83 quadrupole couplings lay typically 10% from the measured ones, but small ones can be far off, and in four salts with nearly degenerate d orbitals Fe's Mössbauer splittings were mostly 1.6 to 3 times too large."}, "notes": ["The gradients are for atoms at rest. Vzz is the tensor's principal value of largest size. A coupling is the size of eQVzz/h, for the isotope's tabulated quadrupole moment Q (Stone, IAEA, INDC(NDS)-0833, 2021). A site's number counts its element's sites in the structure's order.", "Spin–orbit coupling is left out, which can move the gradients at and beside U. In our tests it moved some heavy elements' by next to nothing, and Bi's in Bi₂Se₃ by over half.", "The gradients are those of the magnetic state, whose order, uneven filling of the orbitals or slight distortion can give a site a gradient or an asymmetry that the structure's symmetry forbids. Where it makes a site's atoms differ, the largest is given. An NQR line leaves out the hyperfine field of that order, which would split it.", "The remaining notes are on the crystal's structure and ground state.", "In our tests on ten oxides and oxychlorides of divalent Cu, the gap in r²SCAN with a U missed measured ones by 0.4 eV on average, and was from 1.0 too narrow to 0.4 too wide.", "With spin–orbit coupling a gap in r²SCAN+U is usually too narrow, so it needn't be nearer the real one than the gap without.", "r²SCAN+U can choose the wrong magnetic order, or give one to a crystal that really has none."], "caution": "The crystal's structure or ground state is in some doubt; see the notes after the results.", "values": {"sites": {"Ba": {"Vzz_1e21_V_per_m2": -1.88, "asymmetry": 0.0, "isotope": "137Ba", "quadrupole_coupling_size_MHz": 10.7, "highest_NQR_line_MHz": 5.37}, "Cu": {"Vzz_1e21_V_per_m2": -16.5, "asymmetry": 0.0, "Vzz_axis": "along c", "isotope": "63Cu", "quadrupole_coupling_size_MHz": 87.7, "highest_NQR_line_MHz": 43.8}, "U": {"Vzz_1e21_V_per_m2": null}, "O1": {"Vzz_1e21_V_per_m2": 0.98, "asymmetry": 0.0, "isotope": "17O", "quadrupole_coupling_size_MHz": 0.608, "highest_NQR_line_MHz": 0.182}, "O2": {"Vzz_1e21_V_per_m2": 4.15, "asymmetry": 0.22, "isotope": "17O", "quadrupole_coupling_size_MHz": 2.57, "highest_NQR_line_MHz": 0.763}}}, "structure": {"cell": {"a": 5.769, "c": 8.943}, "sites": [["Ba", "4d", 0, 0.5, 0.25], ["Cu", "2a", 0, 0, 0], ["U", "2b", 0, 0, 0.5], ["O", "4e", 0, 0, 0.2735], ["O", "8h", 0.2213, 0.265, 0]], "relaxed_in": "r²SCAN+U (U = 3 eV on Cu)", "starting_structure": "a calculated one from the Materials Project"}, "ground_state": {"method": "r²SCAN+U", "program": "dft", "energy_above_hull_meV_per_atom": 16, "magnetic_order": "antiferromagnetic"}, "notes_on_the_results": {"notes": ["In 10²¹ V/m², Vzz comes out as +6.1 (asymmetry 0.00) at U. That isn't given as a value, since the f shell may be partly filled, and this calculation can't be relied on for which of its orbitals are filled.", "By Löwdin's projections, Cu's d orbitals hold 9.27 electrons, and dxy + dx²−y² − (dxz + dyz)/2 − dz² is −0.64, with z along the axis of Vzz. These counts move charge from anions to cations, so they compare only between sites with like neighbours, and to about 0.03 electron. A positive imbalance makes Vzz more positive, but uneven p orbitals, which aren't counted, often outweigh it.", "The remaining notes are on the crystal's structure and ground state.", "The electrons with a U may settle in several states, and this is the lowest that a search found in this cell."]}, "run_times": {"this_property": ["r²SCAN+U single point with electric field gradients (20 atoms, 216 k-points, spin-polarised): 43 s on 16 vCPUs (AMD EPYC).", "r²SCAN+U single point (20 atoms, 216 k-points, spin-polarised): 56 s on 16 vCPUs (AMD EPYC).", "Together these used 26 vCPU-minutes."]}}